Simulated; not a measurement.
{"formula": "Ca2SnN2", "space_group": "Cmce", "property": "band gap", "method": {"name": "HSE06, without phonons or spin–orbit coupling, but for the values that name the coupling", "program": "dft", "known_error": "In our tests HSE06 closed several narrow gaps, of up to 0.3 eV, and an optical one of 0.75 eV. A zero can also be false where the real crystal has a lower symmetry."}, "notes": ["The calculation keeps the crystal's symmetry, so it could miss a gap that needs orbitals or charges to order, or atoms to pair."], "caution": "The crystal's structure or ground state is in some doubt; see the notes after the results.", "structure": {"cell": {"a": 5.084, "b": 11.193, "c": 12.035}, "sites": [["Ca", "8f", 0, 0.0393, 0.1379], ["Ca", "8f", 0, 0.1381, 0.5462], ["Sn", "8f", 0, 0.243, 0.3146], ["N", "8f", 0, 0.062, 0.3589], ["N", "8f", 0, 0.1518, 0.9548]], "relaxed_in": "r²SCAN", "starting_structure": "a calculated one from the Materials Project"}, "values": {"band_gap_eV": 0.0, "band_gap_with_spin_orbit_eV": 0.0}, "ground_state": {"method": "r²SCAN", "program": "dft", "energy_above_hull_meV_per_atom": 0, "band_gap_eV": 0.0, "band_gap_with_spin_orbit_eV": 0.0, "magnetic_order": "none"}, "notes_on_the_results": {"notes": ["The bands touch, cross or nearly do, so any gap is under 0.05 eV.", "The band edges aren't followed once the gap has closed, so how far the bands overlap or have crossed is unknown.", "When HSE06 is made self-consistent with spin–orbit coupling, any gap is still under 0.05 eV.", "The remaining notes are on the crystal's structure and ground state.", "The ground state's bands, in r²SCAN, touch or overlap only slightly, and that functional can close a real gap."]}, "run_times": {"this_property": ["HSE06 single point with band energies (20 atoms, 81 k-points, bands at 13 k-points): 6.5 min on 16 vCPUs (AMD EPYC).", "HSE06+SOC single point with band energies (20 atoms, 81 k-points, bands at 3 k-points): 10 min on 16 vCPUs (Intel Xeon).", "Together these used 4.4 vCPU-hours."]}}